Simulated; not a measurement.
{"formula": "EuAuGe", "space_group": "Imm2", "property": "electric field gradients and quadrupole couplings", "method": {"name": "r²SCAN", "program": "dft", "known_error": "These runs use the DFT code's usual PAW data, as the ground state did."}, "notes": ["The gradients are for atoms at rest. Vzz is the tensor's principal value of largest size. A coupling is the size of eQVzz/h, for the isotope's tabulated quadrupole moment Q (Stone, IAEA, INDC(NDS)-0833, 2021). A site's number counts its element's sites in the structure's order.", "Spin–orbit coupling is left out, which can move the gradients at and beside Eu and Au. In our tests it moved some heavy elements' by next to nothing, and Bi's in Bi₂Se₃ by over half.", "We haven't compared a gradient at Eu with measurement, so the known error doesn't cover it.", "The gradients are those of the magnetic state, whose order, uneven filling of the orbitals or slight distortion can give a site a gradient or an asymmetry that the structure's symmetry forbids. Where it makes a site's atoms differ, the largest is given. An NQR line leaves out the hyperfine field of that order, which would split it.", "The remaining notes are on the crystal's structure and ground state.", "r²SCAN puts Eu's filled 4f levels too high, which narrows the gap of a compound of divalent Eu or closes it, and its volume can be 5% too small.", "r²SCAN can choose the wrong magnetic order in a metal."], "caution": "Some of these results are doubtful; see the notes after them.", "structure": {"cell": {"a": 4.59, "b": 7.388, "c": 7.875}, "sites": [["Eu", "2a", 0, 0, 0], ["Eu", "2b", 0, 0.5, 0.0732], ["Au", "4d", 0, 0.2177, 0.371], ["Ge", "4d", 0, 0.3116, 0.7026]], "relaxed_in": "r²SCAN", "starting_structure": "a measured one from the Crystallography Open Database"}, "values": {"sites": {"Eu1": {"Vzz_1e21_V_per_m2": 4.36, "asymmetry": 0.36, "isotope": "151Eu", "quadrupole_coupling_size_MHz": 95.2, "highest_NQR_line_MHz": 27.9}, "Eu2": {"Vzz_1e21_V_per_m2": 2.66, "asymmetry": 0.42, "isotope": "151Eu", "quadrupole_coupling_size_MHz": 58.1, "highest_NQR_line_MHz": 16.9}, "Au": {"Vzz_1e21_V_per_m2": 38.9, "asymmetry": 0.12, "Vzz_axis": "at 88° to its shortest bond (to Ge)", "isotope": "197Au", "quadrupole_coupling_size_MHz": 514, "highest_NQR_line_MHz": 258}, "Ge": {"Vzz_1e21_V_per_m2": 7.27, "asymmetry": 0.0, "isotope": "73Ge", "quadrupole_coupling_size_MHz": 34.5, "highest_NQR_line_MHz": 5.74}}}, "ground_state": {"method": "r²SCAN", "program": "dft", "energy_above_hull_meV_per_atom": 0, "magnetic_order": "ferromagnetic"}, "notes_on_the_results": {"notes": ["Among the atoms of Au, Vzz lies along 2 different directions.", "By Löwdin's projections in the DFT code, Au's d orbitals hold 9.58 electrons, and dxy + dx²−y² − (dxz + dyz)/2 − dz² is −0.04, with z along the axis of Vzz. These counts move charge from anions to cations, so they compare only between sites with like neighbours, and to about 0.03 electron. A positive imbalance makes Vzz more positive, but uneven p orbitals, which aren't counted, often outweigh it.", "The gradient at Au is less sure than the known error says. Those of linear gold(I) were 11 to 38% too small, and those of square-planar gold(III) up to 1.9 mm/s off, most of all where the measured one is near zero.", "At Eu1, Eu2 and Ge, a coarser mesh of k-points may change the gradient by up to a quarter, or by 0.04 × 10²¹ V/m² where it is small.", "The remaining notes are on the crystal's structure and ground state.", "Spin–orbit coupling takes the ground state's density of states at the Fermi level from 0.45 to 0.58 per eV per atom."]}, "run_times": {"this_property": ["r²SCAN single point with electric field gradients (6 atoms, 3,072 k-points, spin-polarised): 3.7 min on 16 vCPUs (Intel Xeon).", "r²SCAN single point with electric field gradients on a coarser k-mesh as a check (6 atoms, 1,440 k-points, spin-polarised): 5.5 min on 4 vCPUs (Intel Xeon).", "r²SCAN single point (6 atoms, 1,024 k-points, spin-polarised): 55 s on 16 vCPUs (AMD EPYC).", "Together these used 96 vCPU-minutes."]}}